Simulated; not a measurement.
{"formula": "V2RuRh3", "space_group": "P2/m", "property": "plasma frequency and Fermi velocity", "method": {"name": "r²SCAN", "program": "The DFT code and BoltzTraP2 26.3.1", "known_error": "In our tests on 28 metals, its plasma frequencies missed the measured ones by 13% in the median and were mostly too high, most of all in the magnets Fe and FeSn, at 1.7 and 2.6 times the measured."}, "notes": ["BoltzTraP2 interpolated the bands from 7676 irreducible k-points. The sums over the Fermi surface are at 300 K, without spin–orbit coupling. The plasma frequency is Drude's, unscreened. All electrons are taken to have one mean free path λ, which isn't calculated. Correlations that make electrons heavier are left out.", "These are the figures of the magnetic order that is given, and can change much with that order."], "caution": "The crystal's structure or ground state is in some doubt; see the notes after the results.", "values": {"plasma_frequency_eV": 4.32, "rms_fermi_velocity_1e5_m_per_s": 3.61, "resistivity_times_mean_free_path_1e-16_ohm_m2": 10.4, "lowest_plasma_frequency_eV": 2.94, "highest_plasma_frequency_eV": 5.1, "resistivity_times_mean_free_path_along_best_axis_1e-16_ohm_m2": 7.61, "resistivity_times_mean_free_path_along_worst_axis_1e-16_ohm_m2": 19.1}, "structure": {"cell": {"a": 4.649, "b": 2.692, "c": 6.616, "beta": 102.56}, "sites": [["V", "2m", 0.223, 0, 0.6682], ["Ru", "1a", 0, 0, 0], ["Rh", "1e", 0.5, 0.5, 0], ["Rh", "2n", 0.2685, 0.5, 0.3387]], "relaxed_in": "r²SCAN", "starting_structure": "a calculated one from the Alexandria database"}, "ground_state": {"method": "r²SCAN", "program": "dft", "energy_above_hull_meV_per_atom": 68, "magnetic_order": "antiferromagnetic"}, "notes_on_the_results": {"notes": ["The plasma frequency is 5.10 eV along b, 4.62 at 4° from a and 2.94 at 4° from the normal to the ab plane, with a root mean square of 4.32. On their own k-mesh, these sums have 0.74 states per eV and atom at the Fermi level.", "The resistivity times λ is 7.61 × 10⁻¹⁶ Ω m² along b, 9.59 at 3° from a and 19.1 at 3° from the normal to the ab plane, with a harmonic mean of 10.4.", "The remaining notes are on the crystal's structure and ground state.", "Only some starts reach its moments, and DFT often gives such a metal moments that the real one lacks, so this one's may not be real."]}, "run_times": {"this_property": ["r²SCAN single point with band energies, 32 runs (12 atoms, 576 k-points, spin-polarised): from 44 s (bands at 138 k-points) to 86 s (bands at 452 k-points) on 16 vCPUs (AMD EPYC), summing to 37 min.", "BoltzTraP2, band interpolation and Boltzmann transport, 4 runs (12 atoms): from 8 s (16 bands, 138 irreducible k-points) to 55 s (20 bands, 2,814 irreducible k-points) on 4 vCPUs (AMD EPYC), summing to 81 s.", "BoltzTraP2, band interpolation and Boltzmann transport (12 atoms, 20 bands, 7,676 irreducible k-points): 2.6 min on 32 vCPUs (Intel Xeon).", "Together these used 11 vCPU-hours."]}}